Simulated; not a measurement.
{"formula": "Mn2B", "space_group": "I4/mcm", "property": "a structure, formation energy and energy above competing phases from up to four learned potentials", "method": {"name": "a look by learned potentials, starting from the crystal as relaxed in r²SCAN", "program": "UPET 0.3.1; MACE 0.3.16; ASE 3.30", "run_in": "the learned potential PET-OMATPES", "as_run": ["Learned potentials relaxed the crystal again, with its symmetry kept, so the structure and all values here come from their relaxations and not from DFT's. They give no moments and no gap. This is PET-OMATPES's structure."], "in_general": "Up to four learned potentials, and not DFT, relax the crystal, its elements and its likeliest competing phases: PET-MAD 1.6 and PET-OMATPES, which learned r²SCAN, and PET-OMat and MACE-MPA-0, which learned PBE. The first that suits it gives the values. None has dispersion or tells magnetic orders apart. For nine in ten dense, nonmagnetic crystals, volume was within 1% of r²SCAN's, and energy above competing phases within 25 meV per atom. ASE relaxes each structure, and our own scripts compare their energies. A gas is taken as a solid, with a fixed correction to r²SCAN's gas in the potentials that learned that functional.", "caveats": ["In our tests against r²SCAN, PET-OMATPES's formation energies were typically 0.05 eV too low for each Mn (with a scatter of 0.07)."]}, "notes": ["potential | learned from | space group | volume (Å³ per atom) | formation energy (eV per atom) | height above the lowest mixture (meV per atom) | height above the formula's lowest other listed structure (meV per atom)", "In our tests against r²SCAN, PET-OMATPES's formation energies were typically 0.05 eV too low for each Mn (with a scatter of 0.07).", "Fixed settings of the potentials' relaxations of a crystal and its competing phases, unless a run says otherwise: BFGS moves the atoms and the cell together, in steps of up to 0.15 Å, until the forces are under 0.003 eV/Å or ten energies in a row lie within 0.04 meV per atom. It stops after 300 steps, or fewer in a cell of over 20 atoms, and has then settled only if its energy moved by under 2 meV per atom in the last fifth of those steps."], "values": {"volume_in_a_learned_potential_at_its_own_relaxed_structure_in_Å³_per_atom": 9.1, "formation_energy_in_a_learned_potential_at_its_own_relaxed_structures_in_eV_per_atom": -0.314, "energy_above_competing_phases_in_a_learned_potential_at_its_own_relaxed_structures_in_meV_per_atom": 36}, "structure": {"cell": {"a": 5.097, "c": 4.229}, "sites": [["Mn", "8h", 0.1625, 0.6625, 0], ["B", "4a", 0, 0, 0.25]], "relaxed_in": "r²SCAN", "starting_structure": "a measured one from the Crystallography Open Database"}, "notes_on_the_results": {"notes": ["Learned potentials relaxed the crystal again, with its symmetry kept, so the structure and all values here come from their relaxations and not from DFT's. They give no moments and no gap. This is PET-OMATPES's structure.", "Relaxed Mn₂B: space group I4/mcm, 6 atoms in the primitive cell, 9.10 Å³ per atom, 7.34 g/cm³", "{\"group\": \"I4/mcm\", \"cell\": {\"a\": 5.099, \"c\": 4.2}, \"sites\": [[\"Mn\", \"8h\", 0.1669, 0.6669, 0], [\"B\", \"4a\", 0, 0, 0.25]]}", "Neighbours: Mn has 4 B at 2.17 Å and 11 Mn at 2.41 to 2.70 Å. B has 2 B at 2.10 Å and 8 Mn at 2.17 Å.", "PET-OMATPES | r²SCAN | I4/mcm | 9.10 | −0.314 | 36 | −5", "PET-OMat | PBE | I4/mcm | 8.79 | −0.380 | −41 | 2", "MACE-MPA-0 | PBE | I4/mcm | 8.86 | −0.404 | −41 | −30", "Each potential's energies are on its own scale. It relaxed the elements too, and the listed phases that were likeliest to compete: 5 compounds of other formulas and one other structure of this formula. In PET-OMATPES the energy above these competing phases is 36 meV per atom, which is the height above the mixture.", "PET-MAD is left out, since it learned from calculations without spin. Given the above, the following numbers count as no result, and can be far off. PET-MAD gave a volume of 8.65 Å³ per atom, a formation energy of −0.463 eV per atom, a height of −107 meV per atom above the lowest mixture and a height of 2 meV per atom above the formula's lowest other listed structure.", "In PET-OMATPES, the lowest mixture is 67% MnB (structure by analogy, space group Cmcm) and 33% elemental Mn (space group I-43m), by atoms. In PET-OMat, it is 67% Mn₃B (structure by analogy, space group Pnma) and 33% MnB (from the Materials Project, space group Pnma), by atoms. In MACE-MPA-0 and PET-MAD, it is 67% Mn₃B (structure by analogy, space group Cmcm) and 33% MnB (structure by analogy, space group Cmcm), by atoms. In each potential, the formula's lowest other listed structure is Mn₂B (structure by analogy, space group Fddd).", "Relaxing the crystal took 9 steps in PET-OMATPES (from PET-OMat's result), 9 steps in PET-OMat and 6 steps in MACE-MPA-0."]}, "run_times": {"this_calculation": ["The learned potentials MACE-MPA-0, PET-MAD, PET-OMat and PET-OMATPES, relaxation in each, 11 runs: from 22 s (4 atoms) to 43 s (16 atoms) on 4 vCPUs, summing to 5.3 min."]}}